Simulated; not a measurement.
{"material": "amorphous SiO₂/largely crystalline HfO₂ with an oxide layer of 75% Al and 25% V", "family": "dipole layers between amorphous silica and largely crystalline hafnia", "design": {"dopant": "V", "codopant": "Al", "share": 75}, "added_cations_1e14_per_cm2": {"Al": 5.44, "V": 1.81}, "method": "Learned potentials made this structure. NEP89 quenched the two films, and PET-MAD relaxed them, and then, with every mass set to 25 u, melted the middle of the stack at 5000 K, held it at 3200 K for 4.5 ps, cooled it to 1400 K in 9 ps and then to 100 K, and relaxed it. r²SCAN at 500 eV (PAW, Γ point, dipole correction) then relaxed it for up to 12 steps, towards 0.12 eV/Å. Atoms tagged 0 stayed where the potentials put them, and those tagged 2 moved as one body. The undoped stacks' and crystalline oxides' values were calculated beforehand in the DFT code, with the same PAW files. A threshold shift is the vacuum step of a blank, which is the same stack with a layer of HfO₂, less this stack's.", "check_against_measurements": "This method missed its check: for six elements, differences between mean shifts were 0.32 V off, where 0.25 was allowed and predicting no change gives 0.44. That supports a large change's direction, and not its size. The other quantities are unchecked. Measured with Al alone, in other stacks: +40 mV for each 10¹⁴/cm² (Suarez-Segovia et al., IEEE Electron Device Letters), and +0.12 V for 0.56 nm of its oxide (Zheng et al., IEEE Transactions on Electron Devices, 2022). No measured shift was compared for V.", "limits": "There is no silicon channel, gate metal or fixed charge, and the layer was put at the interface by hand. The potentials have no explicit long-range electrostatics. PET-MAD's energies favour large dipoles more than r²SCAN's do, so it probably exaggerates differences between layers. The slab's free faces can set its gap. The melt's height is fixed by an assumed volume for each oxide, which the added thickness mostly repeats.", "note": "This is one small glass. Its step scatters from glass to glass by 0.6 to 1.2 V, depending on the layer, so only the mean of many is a prediction. A state's shares are as the DFT code divides it among the atoms, and another division would give other shares.", "zero_of_the_shifts": "The blank only adds HfO₂ to HfO₂, which should shift nothing, yet its vacuum step lies 0.26 ± 0.05 V from that of the stack with no layer, for an unknown cause. So the zero of these shifts is unsure by about that much, and those from the blank were mostly more negative than the measured ones.", "threshold_shift_of_all_cells_V": {"mean": 0.284, "standard_error": 0.077, "cells": 127, "mean_from_the_stack_with_no_layer": 0.555}, "r2SCAN": {"vacuum_step_hafnia_less_silica_eV": -1.061, "slab_gap_eV": 2.292, "highest_filled_state_shares": {"Si": 0.01, "O": 0.95, "Hf": 0.0, "V": 0.0, "Al": 0.03}, "lowest_empty_state_shares": {"Si": 0.0, "O": 0.28, "Hf": 0.04, "V": 0.67, "Al": 0.0}, "threshold_shift_V": 0.665, "largest_force_left_eV_per_angstrom": 0.279, "dopants": {"Al": {"effective_coordination_number": 4.36, "oxygen_bond_angstrom": 1.821, "share_of_its_oxygens_on_Si": 0.36, "share_of_its_oxygens_on_Hf": 0.55}, "V": {"effective_coordination_number": 3.52, "oxygen_bond_angstrom": 1.694, "share_of_its_oxygens_on_Si": 0.25, "share_of_its_oxygens_on_Hf": 0.38}}, "Si_O_Si_bridges": 40, "oxygens_on_one_Si": 17, "O_O_bonds": 0}, "structure_from_the_learned_potentials": {"cell_angstrom": [10.5, 10.5, 30.0], "elements": "Si O O Si Si Si Si O O Si Si O Si O O O O O O Si O O Si O O O O Si O Si O Si O O O O O O Si O O O Si O Si O Si Si O Si O Si Si O O Si O O O O O O O Si O Si O O O O O O O O O O Hf O O O O O O Hf Hf O Hf Hf Hf Hf O Hf O O Hf Hf Hf O O O O O O Hf Hf O O O O O O O Hf O O Hf O O O O O Hf O Hf O O O O O O O Hf O Hf O Hf Hf O O O Hf O Hf Hf V O O V Al O O O O Al Al Al O O Al Al O O O O O O", "tags": "1110011111001010100011011001101010001010101110000111001010011011011101011112112112111111121112112111212211211121221112212111221212211211211122111111111111111111111111", "positions_angstrom": [[10.325, 10.298, 11.431], [4.387, 4.834, 10.698], [3.951, 7.66, 11.26], [3.596, 3.694, 6.802], [5.059, 10.08, 8.622], [6.69, 2.952, 12.576], [7.377, 6.2, 16.979], [9.23, 0.194, 12.536], [0.121, 8.696, 11.8], [3.375, 5.954, 14.903], [6.963, 6.134, 8.389], [6.933, 4.547, 8.68], [9.968, 7.475, 12.688], [4.485, 0.013, 5.412], [5.33, 3.847, 12.827], [4.47, 0.942, 7.926], [0.473, 6.123, 12.896], [0.477, 1.61, 8.069], [4.698, 9.013, 7.474], [1.615, 8.083, 7.261], [4.801, 0.051, 18.089], [10.276, 5.928, 9.491], [4.222, 6.594, 6.755], [10.308, 4.215, 11.373], [7.506, 3.394, 11.202], [10.227, 4.294, 7.411], [6.672, 10.283, 8.788], [4.81, 9.0, 11.407], [4.944, 1.869, 14.94], [5.058, 1.201, 6.408], [10.027, 4.356, 14.308], [3.952, 9.093, 6.01], [9.926, 10.419, 9.879], [4.401, 7.62, 5.474], [2.312, 8.982, 6.052], [0.42, 6.954, 7.188], [0.007, 3.225, 17.028], [8.428, 6.353, 7.687], [4.196, 3.4, 9.924], [5.656, 6.439, 7.497], [9.747, 7.657, 14.304], [4.059, 3.789, 8.35], [2.167, 1.993, 12.044], [3.147, 2.499, 10.838], [7.074, 3.194, 9.608], [4.502, 2.638, 5.958], [7.608, 0.792, 7.89], [0.862, 3.185, 7.886], [8.03, 2.126, 8.761], [7.093, 7.268, 11.34], [1.809, 5.684, 15.115], [0.806, 4.977, 10.284], [9.959, 5.845, 7.927], [2.048, 3.235, 6.786], [8.616, 7.096, 11.891], [10.395, 0.1, 8.323], [7.039, 6.904, 9.773], [1.39, 3.783, 9.313], [3.802, 5.15, 6.154], [4.419, 9.896, 10.081], [1.089, 0.862, 11.579], [8.996, 0.065, 7.46], [0.804, 0.014, 14.617], [4.902, 5.255, 12.175], [0.916, 9.347, 8.062], [0.345, 4.429, 12.873], [5.589, 2.569, 9.871], [6.405, 8.727, 11.305], [6.688, 1.162, 6.573], [1.938, 5.876, 10.945], [2.917, 7.122, 7.67], [6.192, 6.189, 12.159], [3.694, 7.919, 21.1], [9.913, 0.49, 17.39], [10.395, 8.63, 17.614], [6.926, 0.231, 24.588], [4.194, 8.984, 16.644], [8.508, 9.767, 15.359], [8.856, 6.008, 22.948], [7.671, 2.556, 17.352], [2.646, 8.931, 18.094], [10.12, 3.967, 22.207], [4.976, 7.868, 18.691], [0.926, 9.951, 18.684], [8.588, 1.236, 18.791], [6.172, 1.44, 12.569], [3.477, 1.248, 18.986], [6.032, 6.242, 19.745], [0.433, 2.339, 21.254], [5.454, 5.808, 23.458], [9.301, 7.509, 20.8], [5.802, 2.27, 21.604], [4.253, 0.122, 20.577], [3.767, 9.399, 23.416], [6.021, 9.851, 19.642], [10.49, 5.891, 21.694], [7.793, 7.586, 22.242], [6.707, 1.532, 19.646], [3.785, 7.224, 15.773], [7.796, 6.446, 18.665], [6.838, 4.809, 24.432], [5.947, 9.41, 15.776], [0.558, 7.509, 22.712], [5.686, 9.85, 23.398], [3.054, 7.415, 19.39], [6.707, 8.218, 20.568], [7.6, 2.674, 22.499], [6.398, 6.083, 21.723], [6.476, 4.182, 20.086], [3.949, 5.559, 19.753], [2.178, 2.471, 22.333], [1.922, 0.981, 17.709], [2.93, 0.543, 22.161], [6.252, 7.878, 23.568], [4.236, 4.617, 15.385], [9.772, 7.059, 18.742], [1.804, 0.742, 20.296], [6.572, 0.263, 21.781], [4.812, 4.095, 22.435], [7.658, 9.914, 18.299], [3.7, 6.539, 23.96], [3.169, 4.179, 21.142], [10.286, 5.345, 19.751], [10.411, 6.1, 15.449], [8.735, 9.265, 22.86], [10.079, 0.799, 22.303], [8.521, 5.211, 16.259], [9.091, 2.395, 24.538], [2.155, 8.267, 13.305], [2.027, 5.634, 21.926], [4.647, 1.285, 22.985], [0.802, 1.562, 16.109], [2.392, 2.646, 15.491], [8.368, 0.924, 23.419], [4.503, 9.726, 12.831], [10.367, 9.25, 21.649], [8.493, 4.051, 23.633], [4.268, 2.724, 17.532], [9.792, 10.304, 19.919], [9.761, 2.669, 19.583], [2.65, 7.667, 22.716], [1.645, 9.598, 22.464], [6.07, 3.29, 18.431], [8.568, 3.298, 15.555], [7.154, 8.358, 15.183], [1.676, 3.505, 19.784], [3.005, 1.134, 13.159], [3.99, 2.952, 15.777], [2.385, 9.866, 13.913], [0.33, 5.927, 17.452], [8.425, 7.624, 16.742], [7.52, 3.254, 13.95], [1.547, 3.297, 12.887], [0.279, 3.99, 18.651], [8.887, 9.4, 17.03], [2.566, 7.068, 12.11], [6.182, 5.112, 17.621], [7.007, 8.286, 13.626], [4.791, 0.85, 13.399], [9.552, 0.114, 14.217], [1.075, 8.103, 19.914], [9.574, 1.71, 15.003], [6.454, 6.776, 15.751], [3.683, 5.899, 13.21], [3.269, 10.095, 15.404], [4.341, 2.714, 20.128]]}, "structure_after_r2SCAN": {"cell_angstrom": [10.5, 10.5, 30.0], "elements": "Si O O Si Si Si Si O O Si Si O Si O O O O O O Si O O Si O O O O Si O Si O Si O O O O O O Si O O O Si O Si O Si Si O Si O Si Si O O Si O O O O O O O Si O Si O O O O O O O O O O Hf O O O O O O Hf Hf O Hf Hf Hf Hf O Hf O O Hf Hf Hf O O O O O O Hf Hf O O O O O O O Hf O O Hf O O O O O Hf O Hf O O O O O O O Hf O Hf O Hf Hf O O O Hf O Hf Hf V O O V Al O O O O Al Al Al O O Al Al O O O O O O", "tags": "1110011111001010100011011001101010001010101110000111001010011011011101011112112112111111121112112111212211211121221112212111221212211211211122111111111111111111111111", "positions_angstrom": [[10.602, 10.288, 11.414], [4.578, 4.822, 10.714], [4.062, 7.655, 11.193], [3.596, 3.694, 6.802], [5.059, 10.08, 8.622], [6.919, 2.893, 12.594], [7.988, 6.17, 16.923], [9.606, 0.182, 12.603], [0.378, 8.663, 11.757], [3.768, 6.181, 14.834], [6.963, 6.134, 8.389], [6.933, 4.547, 8.68], [10.099, 7.471, 12.576], [4.485, 0.013, 5.412], [5.619, 3.873, 12.862], [4.47, 0.942, 7.926], [0.702, 6.203, 12.896], [0.477, 1.61, 8.069], [4.698, 9.013, 7.474], [1.615, 8.083, 7.261], [5.494, 0.197, 17.956], [10.319, 5.939, 9.487], [4.222, 6.594, 6.755], [10.4, 4.298, 11.42], [7.634, 3.35, 11.168], [10.227, 4.294, 7.411], [6.672, 10.283, 8.788], [4.882, 9.013, 11.348], [5.374, 2.147, 14.964], [5.058, 1.201, 6.408], [10.449, 4.416, 14.326], [3.952, 9.093, 6.01], [10.049, 10.453, 9.917], [4.401, 7.62, 5.474], [2.312, 8.982, 6.052], [0.42, 6.954, 7.188], [0.538, 3.154, 17.018], [8.428, 6.353, 7.687], [4.305, 3.421, 9.898], [5.656, 6.439, 7.497], [9.725, 7.566, 14.179], [4.059, 3.789, 8.35], [2.42, 2.002, 12.024], [3.245, 2.527, 10.744], [7.125, 3.197, 9.604], [4.502, 2.638, 5.958], [7.608, 0.792, 7.89], [0.862, 3.185, 7.886], [8.03, 2.126, 8.761], [7.202, 7.328, 11.284], [2.213, 5.969, 15.151], [0.867, 4.995, 10.26], [9.959, 5.845, 7.927], [2.048, 3.235, 6.786], [8.77, 7.177, 11.718], [10.395, 0.1, 8.323], [7.028, 6.953, 9.738], [1.39, 3.783, 9.313], [3.802, 5.15, 6.154], [4.423, 9.913, 10.07], [1.412, 0.784, 11.577], [8.996, 0.065, 7.46], [1.421, -0.02, 14.631], [5.144, 5.239, 12.167], [0.916, 9.347, 8.062], [0.62, 4.486, 12.834], [5.661, 2.549, 9.853], [6.485, 8.774, 11.296], [6.688, 1.162, 6.573], [2.047, 5.842, 10.916], [2.917, 7.122, 7.67], [6.388, 6.243, 12.173], [4.472, 7.931, 20.996], [10.596, 0.463, 17.275], [11.114, 8.602, 17.549], [7.664, 0.3, 24.476], [4.892, 9.168, 16.51], [9.176, 9.747, 15.326], [9.594, 6.076, 22.836], [8.229, 2.544, 17.229], [3.366, 9.016, 17.955], [10.858, 4.036, 22.095], [5.682, 7.978, 18.575], [1.622, 9.992, 18.564], [9.286, 1.329, 18.628], [6.366, 1.394, 12.673], [4.133, 1.323, 18.872], [6.676, 6.292, 19.698], [1.141, 2.405, 21.127], [6.192, 5.876, 23.346], [10.028, 7.593, 20.683], [6.551, 2.349, 21.491], [4.956, 0.17, 20.447], [4.505, 9.468, 23.304], [6.721, 9.9, 19.526], [11.229, 5.954, 21.61], [8.531, 7.654, 22.13], [7.425, 1.586, 19.543], [4.348, 7.486, 15.555], [8.394, 6.482, 18.587], [7.577, 4.878, 24.32], [6.771, 9.364, 15.961], [1.297, 7.577, 22.6], [6.424, 9.919, 23.286], [3.783, 7.501, 19.275], [7.391, 8.275, 20.484], [8.338, 2.743, 22.386], [7.166, 6.12, 21.627], [7.166, 4.225, 19.988], [4.634, 5.62, 19.639], [2.916, 2.539, 22.221], [2.613, 1.01, 17.546], [3.669, 0.611, 22.048], [6.99, 7.947, 23.456], [4.684, 4.922, 15.407], [10.384, 7.051, 18.657], [2.515, 0.818, 20.176], [7.31, 0.332, 21.669], [5.55, 4.163, 22.323], [8.397, 9.921, 18.251], [4.438, 6.608, 23.848], [3.865, 4.212, 21.062], [10.91, 5.388, 19.713], [10.773, 6.185, 15.433], [9.473, 9.334, 22.747], [10.817, 0.868, 22.191], [9.059, 5.123, 16.234], [9.829, 2.463, 24.425], [2.43, 8.204, 13.352], [2.765, 5.702, 21.814], [5.385, 1.354, 22.872], [1.418, 1.65, 16.027], [2.863, 2.941, 15.458], [9.106, 0.992, 23.307], [4.537, 9.78, 12.737], [11.108, 9.332, 21.54], [9.231, 4.119, 23.521], [4.799, 2.919, 17.514], [10.532, 10.389, 19.812], [10.398, 2.734, 19.526], [3.388, 7.735, 22.604], [2.383, 9.666, 22.352], [6.675, 3.315, 18.367], [9.028, 3.248, 15.422], [7.842, 8.36, 15.016], [2.344, 3.589, 19.671], [3.319, 1.314, 13.172], [4.46, 3.245, 15.789], [2.935, 9.805, 13.787], [0.851, 5.771, 17.425], [9.257, 7.496, 16.706], [7.912, 3.198, 13.865], [1.766, 3.328, 12.797], [0.896, 4.093, 18.528], [9.584, 9.38, 16.98], [2.722, 7.027, 12.084], [6.766, 5.142, 17.536], [7.333, 8.515, 13.548], [5.009, 0.837, 13.616], [10.183, 0.138, 14.211], [1.853, 8.196, 19.836], [10.183, 1.759, 14.898], [7.179, 6.8, 15.637], [3.916, 5.902, 13.152], [4.142, 10.315, 15.084], [5.054, 2.759, 20.031]]}, "run_times": ["melt and quench of 2 cells with the learned potential PET-MAD, 64 runs (166 atoms): 2,394 to 5,449 s each on 4 vCPUs (AMD EPYC, Intel Xeon).", "r²SCAN relaxation, 128 runs (166 atoms): 111 to 646 s each on 16 vCPUs (AMD EPYC, Intel Xeon).", "HSE06 single point, 4 runs (166 atoms): 408 to 1,117 s each on 16 vCPUs (AMD EPYC, Intel Xeon)."]}